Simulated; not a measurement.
{"formula": "Cs4PuO5", "space_group": "I4", "property": "electric field gradients and quadrupole couplings", "method": {"name": "r²SCAN+U (U = 1 eV on Pu)", "program": "dft", "known_error": "In our tests on 74 crystals, none a known magnet or with a U, 83 quadrupole couplings lay typically 10% from the measured ones, but small ones can be far off, and in four salts with nearly degenerate d orbitals Fe's Mössbauer splittings were mostly 1.6 to 3 times too large."}, "notes": ["The gradients are for atoms at rest. Vzz is the tensor's principal value of largest size. A coupling is the size of eQVzz/h, for the isotope's tabulated quadrupole moment Q (Stone, IAEA, INDC(NDS)-0833, 2021). A site's number counts its element's sites in the structure's order.", "Spin–orbit coupling is left out, which can move the gradients at and beside Pu. In our tests it moved some heavy elements' by next to nothing, and Bi's in Bi₂Se₃ by over half.", "The gradients are those of the magnetic state, whose order, uneven filling of the orbitals or slight distortion can give a site a gradient or an asymmetry that the structure's symmetry forbids. Where it makes a site's atoms differ, the largest is given. An NQR line leaves out the hyperfine field of that order, which would split it.", "The remaining notes are on the crystal's structure and ground state.", "r²SCAN+U can choose the wrong magnetic order, or give one to a crystal that really has none."], "caution": "The crystal's structure or ground state is in some doubt; see the notes after the results.", "values": {"sites": {"Cs": {"Vzz_1e21_V_per_m2": -12.6, "asymmetry": 0.69, "isotope": "133Cs", "quadrupole_coupling_size_MHz": 1.04, "highest_NQR_line_MHz": 0.212}, "Pu": {"Vzz_1e21_V_per_m2": null}, "O1": {"Vzz_1e21_V_per_m2": -0.136, "asymmetry": 0.0, "Vzz_axis": "along c (towards a neighbouring Pu)", "isotope": "17O", "quadrupole_coupling_size_MHz": 0.084, "highest_NQR_line_MHz": 0.025}, "O2": {"Vzz_1e21_V_per_m2": 4.45, "asymmetry": 0.76, "Vzz_axis": "at 16° to its shortest bond (to Pu)", "isotope": "17O", "quadrupole_coupling_size_MHz": 2.75, "highest_NQR_line_MHz": 0.758}}}, "structure": {"cell": {"a": 8.95, "c": 6.069}, "sites": [["Cs", "8c", 0.0945, 0.2976, 0], ["Pu", "2a", 0, 0, 0.474], ["O", "2a", 0, 0, 0.1329], ["O", "8c", 0.0735, 0.21, 0.5012]], "relaxed_in": "r²SCAN+U (U = 1 eV on Pu)", "starting_structure": "a calculated one from the Alexandria database"}, "ground_state": {"method": "r²SCAN+U", "program": "dft", "energy_above_hull_meV_per_atom": 11, "magnetic_order": "antiferromagnetic"}, "notes_on_the_results": {"notes": ["In 10²¹ V/m², Vzz comes out as +49.7 (asymmetry 0.00) at Pu. That isn't given as a value, since the f shell may be partly filled, and this calculation can't be relied on for which of its orbitals are filled.", "By Löwdin's projections, O1's p orbital along the axis of Vzz holds 1.61 electrons, and the two across it 1.60 each on average; O2's p orbital along the axis of Vzz holds 1.49 electrons, and the two across it 1.62 each on average. These counts move charge from anions to cations, so they compare only between sites with like neighbours, and to about 0.03 electron. In our tests an imbalance of under 0.2 electron followed the gradient poorly.", "The remaining notes are on the crystal's structure and ground state.", "The ground state's moments on plutonium are the spins alone, without the orbital moments that spin–orbit coupling brings. The real moments on plutonium, and their order, may be quite different, or they may vanish.", "The electrons with a U may settle in several states, and this is the lowest that a search found in this cell."]}, "run_times": {"this_property": ["r²SCAN+U single point with electric field gradients (20 atoms, 108 k-points, spin-polarised): 1.9 min on 16 vCPUs (Intel Xeon).", "r²SCAN+U single point (20 atoms, 108 k-points, spin-polarised): 75 s on 16 vCPUs (AMD EPYC).", "Together these used 50 vCPU-minutes."]}}